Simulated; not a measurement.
{"formula": "BaCaGaF7", "space_group": "P2/c", "property": "relaxed structure and formation energy", "method": {"name": "r²SCAN", "program": "dft", "known_error": "On oxides and halides in our tests, it missed measured formation enthalpies by 0.07 eV per atom and volumes by 1% on average. Its competing phases and elements may have used any of our builds. Put on one zero, their energies agreed within 0.13 meV per atom in nine of ten, but about one magnetic run in fifty ended in another state."}, "notes": ["A learned potential took the relaxation's first steps, and DFT finished it. No distortion of lower symmetry was looked for, except any that an order of spins or orbitals brings, so the crystal may be unstable against one.", "The hull is built from a list of measured and predicted phases of these elements, in the same method. Most of those were relaxed by a learned potential and then loosely by DFT, which in a few left the potential's cell as it was.", "A label such as Ca1 counts that element's sites, in the structure's order.", "The formation energy is relative to bcc Ba, fcc Ca, α-Ga and F₂ molecules.", "Our list of phases has no other structure of this formula, so none was compared.", "The gap of a halide in r²SCAN is typically 25 to 35% too narrow, by our tests."], "values": {"formation_energy_eV_per_atom": -3.746, "energy_above_hull_meV_per_atom": 0, "cohesive_energy_eV_per_atom": 5.06, "band_gap_eV": 7.12, "gap_is_direct": true, "least_direct_gap_eV": 7.12, "density_g_per_cm3": 4.54, "volume_Å3_per_atom": 13.9, "magnetic_order": "none", "dimensions_of_bonding": 3, "is_polar": false, "nearest_neighbours_Å": {"Ga–F": 1.84, "Ca–F": 2.23, "Ba–F": 2.58}, "neighbours": {"Ba": "11 F at 2.58 to 3.11 Å [1 more F at 3.37 Å]", "Ca1 and Ca2": "8 F at 2.23 to 2.43 Å", "Ga": "6 F at 1.84 to 1.94 Å [GaF₆ octahedron, angles 85 to 97°]", "F1 and F5": "1 Ga at 1.90 Å and 3 Ba at 2.75 to 3.01 Å", "F2 and F4": "1 Ga at 1.90 to 1.94 Å, 2 Ca at 2.38 to 2.42 Å and 1 Ba at 2.83 to 3.11 Å", "F3": "2 Ca at 2.23 Å (112° apart) and 1 Ba at 2.58 Å", "F6": "1 Ga at 1.89 Å and 2 Ca at 2.37 and 2.43 Å", "F7": "1 Ga at 1.84 Å and 2 Ba at 2.66 and 2.80 Å"}, "shortest_distances_of_other_pairs_Å": {"Ca–Ga": 3.44, "Ba–Ga": 3.57, "Ca–Ca": 3.71}, "lowest_mixture_of_other_formulas": [{"formula": "BaGaF5", "space_group": "P2_12_12_1", "share_of_atoms": 0.7, "formation_energy_eV_per_atom": -3.528, "structure_is_from": "the Materials Project"}, {"formula": "CaF2", "space_group": "Fm-3m", "share_of_atoms": 0.3, "formation_energy_eV_per_atom": -4.245, "structure_is_from": "the Materials Project"}], "energy_above_that_mixture_meV_per_atom": -3}, "structure": {"cell": {"a": 5.4, "b": 5.417, "c": 19.563, "beta": 103.68}, "sites": [["Ba", "4g", 0.1806, 0.2389, 0.4318], ["Ca", "2e", 0, 0.676, 0.25], ["Ca", "2f", 0.5, 0.2061, 0.25], ["Ga", "4g", 0.3203, 0.2268, 0.6193], ["F", "4g", 0.004, 0.2834, 0.942], ["F", "4g", 0.1525, 0.0255, 0.6773], ["F", "4g", 0.2325, 0.3688, 0.309], ["F", "4g", 0.2537, 0.4936, 0.6751], ["F", "4g", 0.3405, 0.0562, 0.064], ["F", "4g", 0.3756, 0.1317, 0.8163], ["F", "4g", 0.4699, 0.4102, 0.5611]], "relaxed_in": "r²SCAN", "before_relaxation": {"source": "a calculated one from the Materials Project", "space_group": "P2/c", "cell": {"a": 5.494, "b": 5.524, "c": 19.89, "beta": 103.64}, "sites": [["Ba", "4g", 0.1827, 0.2433, 0.4315], ["Ca", "2e", 0, 0.6754, 0.25], ["Ca", "2f", 0.5, 0.2089, 0.25], ["Ga", "4g", 0.3219, 0.2252, 0.6193], ["F", "4g", 0.0005, 0.284, 0.9424], ["F", "4g", 0.1529, 0.024, 0.6768], ["F", "4g", 0.2326, 0.3708, 0.3083], ["F", "4g", 0.2537, 0.4906, 0.6753], ["F", "4g", 0.3441, 0.0551, 0.0636], ["F", "4g", 0.3752, 0.1297, 0.8159], ["F", "4g", 0.4719, 0.4089, 0.5614]]}}, "notes_on_the_results": {"notes": ["Through its 11 F, Ba shares faces with 1 Ba and 2 Ga, edges with 3 Ba, 2 Ca and 1 Ga, and corners with 4 Ba, 2 Ca and 2 Ga. Through its 8 F, each Ca shares edges with 2 Ba, 4 Ca and 2 Ga, and corners with 2 Ba and 2 Ga. Through its 6 F, Ga shares faces with 2 Ba, edges with 1 Ba and 2 Ca, and corners with 2 Ba and 2 Ca.", "The relaxed crystal is itself among the listed phases, one from the Materials Project, and the Materials Project or the COD lists a sample in its space group.", "No moments survive from a start with parallel spins.", "The band gap is direct, at Γ."]}, "run_times": {"relaxation_and_ground_state": ["The learned potential PET-MAD, first guess at the structure, which DFT may not use (40 atoms): 16 s on 4 vCPUs (AMD EPYC).", "r²SCAN single point, 2 runs (40 atoms): 11 s (18 k-points, spin-polarised) and 19 s (72 k-points) on 16 vCPUs (AMD EPYC).", "r²SCAN relaxation (40 atoms, 18 k-points, 5 steps): 11 s on 16 vCPUs (AMD EPYC).", "r²SCAN single point with band energies, 2 runs (40 atoms, 18 k-points): 12 s (bands at 11 k-points) and 20 s (bands at 53 k-points) on 16 vCPUs (AMD EPYC).", "Together these used 21 vCPU-minutes."]}}